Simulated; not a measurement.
{"formula": "Al2Sn2S5", "space_group": "Pna2_1", "property": "spin–orbit splittings at the band edges", "method": {"name": "r²SCAN with spin–orbit coupling", "program": "dft", "known_error": "In our tests on 11 semiconductors with no atom heavier than tellurium, r²SCAN's split-off energies were typically 5% under the measured ones (in Carrier and Wei, arXiv:cond-mat/0403409), while its gaps are usually too narrow, and its spin splittings have had only one test against measurement (Sakano et al., arXiv:1205.3005)."}, "notes": ["The bands, and so the gap, were made self-consistent with spin–orbit coupling, with no atom moved.", "Coordinates of k are in the reciprocal axes of the conventional cell.", "The remaining notes are on the crystal's structure and ground state.", "The gap in r²SCAN is typically 20 to 30% too narrow, by our tests."], "values": {"r²SCAN_gap_without_the_coupling_eV": 2.06, "r²SCAN_gap_with_the_coupling_eV": 2.01, "valence_top_at": "near k = (0, 0.19, 0)", "conduction_bottom_at": "near k = (0.38, 0.33, 0)", "valence_spin_splitting_meV": 1, "conduction_spin_splitting_meV": 38}, "structure": {"cell": {"a": 12.573, "b": 6.327, "c": 10.958}, "sites": [["Al", "4a", 0.1815, 0.1502, 0], ["Al", "4a", 0.2321, 0.6463, 0.1668], ["Sn", "4a", 0.0157, 0.4496, 0.5245], ["Sn", "4a", 0.039, 0.0475, 0.298], ["S", "4a", 0.0084, 0.1409, 0.0586], ["S", "4a", 0.0634, 0.6456, 0.2419], ["S", "4a", 0.172, 0.986, 0.8151], ["S", "4a", 0.2133, 0.4847, 0.6381], ["S", "4a", 0.2269, 0.4893, 0.9837]], "relaxed_in": "r²SCAN", "starting_structure": "a guess, made by putting other elements into another crystal's structure, and relaxing or resizing it with learned potentials"}, "ground_state": {"method": "r²SCAN", "program": "dft", "energy_above_hull_meV_per_atom": 0, "magnetic_order": "none"}, "notes_on_the_results": {"notes": ["Without the coupling, neither edge is a threefold level that lies clear of the other bands, so no split-off energy is given.", "Spins at the valence edge: the band's two branches lie within 1 meV of each other. The edge lies 0.186 Å⁻¹ from Γ, where time reversal makes them meet, and 21 meV higher than the band there. That is more than the splitting, so the edge has been moved by something else, and no linear coefficient describes it.", "Spins at the conduction edge: the band's two branches lie 38 meV apart. The edge lies 0.177 Å⁻¹ from the zone-boundary point k = (0.5, 0.5, 0), where time reversal makes them meet, and 168 meV lower than the band there. That is more than the splitting, so the edge has been moved by something else, and no linear coefficient describes it."]}, "run_times": {"this_property": ["r²SCAN+SOC single point with band energies (36 atoms, 12 k-points, with a search for the band edges over many further k-points): 4.6 min on 16 vCPUs (AMD EPYC)."]}}